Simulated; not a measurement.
{"formula": "KFeInF6", "space_group": "C2/c", "property": "refractive index and optical absorption", "method": {"name": "r²SCAN+U by independent particles, moved to HSE06's gap, without excitons, local fields, phonons or spin–orbit coupling", "program": "dft", "known_error": "We have no test on magnets, and in our tests on 54 other crystals with direct gaps over 1.2 eV, it missed the refractive index measured below the gap by 3% on average."}, "notes": ["In a magnet one shift for all transitions is crude, and those within an ion's own shell, which colour many such crystals, are missing.", "Spin–orbit coupling, which is left out, may change the gap and this spectrum.", "The onsets share the error of HSE06's gap. In our tests on 44 magnetic insulators of 3d metals, HSE06 missed the measured gap, mostly an edge of absorption, by 0.7 eV on average, and was usually too wide.", "The remaining notes are on the crystal's structure and ground state.", "The crystal's structure is within 0.1 Å of space group P-31c.", "In our tests on five chlorides and bromides, the gap in r²SCAN with a U was up to 1.5 eV too narrow. We have tested no fluoride, whose gap may be several eV too narrow.", "r²SCAN+U can choose the wrong magnetic order, or give one to a crystal that really has none.", "With a U, an order of the d orbitals can distort a crystal far more than it really does."], "caution": "Some of these results are doubtful; see the notes after them.", "structure": {"cell": {"a": 5.59, "b": 9.739, "c": 11.076, "beta": 90.17}, "sites": [["K", "4a", 0, 0, 0], ["Fe", "4e", 0, 0.3339, 0.25], ["In", "4e", 0, 0.6677, 0.25], ["F", "8f", 0.1249, 0.4996, 0.3493], ["F", "8f", 0.1825, 0.1856, 0.3481], ["F", "8f", 0.1842, 0.1886, 0.8528]], "relaxed_in": "r²SCAN+U (U = 2.5 eV on Fe)", "starting_structure": "a calculated one from the Alexandria database"}, "values": {"refractive_index_at_long_wavelengths": 1.43, "electronic_permittivity": 2.05, "refractive_index_at_589_nm": 1.44, "refractive_index_at_589_nm_by_polarisation": {"at 3° from c": 1.43, "along b": 1.45, "nearly perpendicular to the bc plane": 1.45}, "birefringence_at_long_wavelengths": 0.021, "birefringence_at_589_nm": 0.023, "abbe_number": 61, "onset_of_direct_absorption_at_1_per_μm_eV": 5.96, "onset_above_band_gap_eV": 3.18, "onset_of_direct_absorption_at_10_per_μm_eV": 7.58, "direct_absorption_at_589_nm_per_μm": 0, "efficiency_of_an_ideal_solar_cell_0.5_μm_thick_by_direct_absorption_percent": 0.3}, "ground_state": {"method": "r²SCAN+U", "program": "dft", "energy_above_hull_meV_per_atom": 33, "magnetic_order": "ferromagnetic", "kind_of_order_is_decided_in_this_method": false}, "notes_on_the_results": {"notes": ["Every transition is moved up by 0.60 eV, which makes the least direct gap 2.93 eV, as in HSE06. The band gap in HSE06 is 2.79 eV, and without a phonon or the flip of a spin nothing is absorbed between the two.", "The transition across r²SCAN+U's least direct gap, at Γ, is forbidden or nearly so: its Kane energy 2|p|²/m is under 0.01 eV. No transition at that point up to 3.0 eV higher has a mean Kane energy of 1 eV.", "Direct absorption that is under 1 per μm, but can still matter in a thick piece, begins at the least direct gap of 2.93 eV.", "Some polarisation reaches 1 per μm at 4.43 eV, but from 4.58 to 5.74 eV none does, and only at 6.48 eV do they all. The first polarisation lies at 4° from a and the last nearly perpendicular to the ab plane, 88° apart. In between, the strongest absorption falls back to 0.00 per μm, at 4.66 eV.", "Up to 10 eV, the mean ε₂, smoothed by 0.1 eV, has a peak of 1.5 at 8.6 eV.", "Sunlight (AM1.5G) offers 3.2 mA/cm² above the band gap of 2.79 eV, of which a film 500 nm thick on a mirror, with no reflection at its front, absorbs 0.1 by direct transitions. With only the radiative loss of a perfect absorber with that gap, a film's efficiency would be 0.3%.", "A weaker band lies below the main absorption, and the onset at 1 per μm may be either's.", "The remaining notes are on the crystal's structure and ground state.", "The crystal's relaxation began in space group P-31c with 18 atoms in the primitive cell, and didn't keep that symmetry.", "The magnetic order is undecided, since the lowest states are too close to rank with confidence.", "The gap depends on the order: in r²SCAN+U and on the same k-points, another state, with opposed spins and no net moment, has a gap that is 0.06 eV wider."]}, "run_times": {"this_property": ["HSE06 single point with band energies (18 atoms, 30 k-points, bands at 4 k-points, spin-polarised): 1.7 min on 16 vCPUs (Intel Xeon).", "r²SCAN+U single point with independent-particle optics (18 atoms, 147 k-points, 156 bands, k·p interpolation between the k-points, spin-polarised): 1.8 min on 16 vCPUs (Intel Xeon).", "r²SCAN+U single point with independent-particle optics (18 atoms, 147 k-points, 1 k-point for the optics, 38 empty bands, spin-polarised): 58 s on 16 vCPUs (Intel Xeon).", "Together these used 71 vCPU-minutes."]}}